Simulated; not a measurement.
{"formula": "La4Ag2In5", "space_group": "P2/m", "property": "plasma frequency and Fermi velocity", "method": {"name": "r²SCAN", "program": "The DFT code and BoltzTraP2 26.3.1", "known_error": "In our tests on 28 metals, its plasma frequencies missed the measured ones by 13% in the median and were mostly too high, most of all in the magnets Fe and FeSn, at 1.7 and 2.6 times the measured."}, "notes": ["BoltzTraP2 interpolated the bands from 1363 irreducible k-points. The sums over the Fermi surface are at 300 K, without spin–orbit coupling. The plasma frequency is Drude's, unscreened. All electrons are taken to have one mean free path λ, which isn't calculated. Correlations that make electrons heavier are left out.", "These are the figures of the magnetic order that is given, and can change much with that order."], "caution": "The crystal's structure or ground state is in some doubt; see the notes after the results.", "values": {"plasma_frequency_eV": 3.16, "rms_fermi_velocity_1e5_m_per_s": 3.68, "resistivity_times_mean_free_path_1e-16_ohm_m2": 19.9, "lowest_plasma_frequency_eV": 2.32, "highest_plasma_frequency_eV": 4.0, "resistivity_times_mean_free_path_along_best_axis_1e-16_ohm_m2": 13.6, "resistivity_times_mean_free_path_along_worst_axis_1e-16_ohm_m2": 31.6, "spin_polarisation_of_current_percent": -9}, "structure": {"cell": {"a": 8.039, "b": 3.688, "c": 10.42, "beta": 94.38}, "sites": [["La", "2m", 0.2314, 0, 0.5546], ["La", "2m", 0.335, 0, 0.1201], ["Ag", "2n", 0.4414, 0.5, 0.3669], ["In", "1b", 0, 0.5, 0], ["In", "2n", 0.0606, 0.5, 0.2952], ["In", "2n", 0.3025, 0.5, 0.8352]], "relaxed_in": "r²SCAN", "starting_structure": "a calculated one from the Alexandria database"}, "ground_state": {"method": "r²SCAN", "program": "dft", "energy_above_hull_meV_per_atom": 114, "magnetic_order": "ferromagnetic", "kind_of_order_is_decided_in_this_method": false}, "notes_on_the_results": {"notes": ["The plasma frequency is 4.00 eV along b, 2.94 along [10−1] and 2.32 at 15° from [101], with a root mean square of 3.16.", "The resistivity times λ is 13.6 × 10⁻¹⁶ Ω m² along b, 21.9 at 4° from [10−1] and 31.6 at 11° from [101], with a harmonic mean of 19.9.", "The mean plasma frequency is 2.14 eV for the majority spin and 2.33 eV for the minority spin, which add in squares. In these sums the two spins have 0.43 and 0.36 states per eV and atom, with root-mean-square velocities of 3.36 and 4.04 × 10⁵ m/s. With one relaxation time, the current's spin polarisation is 9%, in favour of the minority spin.", "The remaining notes are on the crystal's structure and ground state.", "The magnetic order is undecided, since the lowest states are too close to rank with confidence. DFT often gives a metal weak moments that the real one lacks, so this one's may not be real."]}, "run_times": {"this_property": ["r²SCAN single point with band energies, 8 runs (11 atoms, 280 k-points, spin-polarised): from 77 s (bands at 78 k-points) to 2.5 min (bands at 681 k-points) on 16 vCPUs (Intel Xeon), summing to 16 min.", "BoltzTraP2, band interpolation and Boltzmann transport, 4 runs (11 atoms, 17 bands): from 4 s (78 irreducible k-points) to 11 s (1,363 irreducible k-points) on 4 vCPUs (AMD EPYC), summing to 25 s.", "Together these used 4.2 vCPU-hours."]}}